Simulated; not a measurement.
{"series": "In on the Al site of amorphous Al₂O₃ in a stack of amorphous Al₂O₃ on amorphous InGaZnO₄, by its depth at interface 1, amorphous InGaZnO₄ under amorphous Al₂O₃", "what_changes": "its depth, and with it the local bonds and strain, and the potential of any built-in field, which in a glass is an accident of this small cell", "about": "These values are gathered from the members' own records, and the series may have further members that aren't given here. A pair of members is compared in the methods that have both. The methods disagree on it if two put it in opposite orders, each by more than any stated margin, and it's otherwise too close to tell if one is within that margin. Signs are counted likewise. A percentage is null where the mean size is within the margin. Agreement between methods doesn't show that they're right.", "quantities": [{"quantity": "the formation energy of charge 0, in eV, with atoms exchanged with their elements", "methods_and_checks": ["Plane-wave PAW DFT, with waves that fade out about a cutoff of 510 eV and end at 561, the one k-point (¼, ¼, ¼) and 0.01 eV of Gaussian smearing. The meta-GGA r²SCAN and the screened hybrid HSE06 each relaxed all the atoms, at a fixed lattice. Each cell is a periodic stack of 200 to 350 atoms or so, and a charge's images are corrected for in a model of layered dielectrics. Each charge has the lowest form that a search found near that site with the charge kept at the defect. Where a level lies outside the stack's gap, one of its charges is only metastable, and may lie several eV over a form that gives its carrier to the bands. A layer's band edges are calculated apart, in the same functional on a k-mesh, and lined up by the potential at its inner atoms. They are the bulk material's, and lack a thin layer's confinement, though a monolayer's are those of the lone sheet. A crystal's have r²SCAN's shift from spin–orbit coupling, which nothing else has, and a glass's lie in the tails of its bands. Against 10 measured levels of dangling bonds at Si and SiC under SiO₂, HSE06 was 0.58 eV off on average (28% of the gap). That failed our check, as it did no better between like cases than predicting no change. On Si its +1/0 levels were on average 0.31 eV too low (28%), and its 0/−1 levels 0.13 eV too high (12%). On SiC those of a C adatom over a second-layer C, which may not be the measured centre, were 2.01 eV too high (62%). Against 46 measured levels of main-group defects in bulk crystals, placed in the middle of such stacks' channels, HSE06 gave a value for 43, and was 0.13 eV off on average (7% of the gap). That missed our marks, but beat predicting no change between like cases. Against 24 measured levels of transition metals placed likewise, HSE06 was 0.18 eV off on average (13% of the gap). That passed our check. Against 9 measured levels in insulators, which are less surely assigned, HSE06 gave a value for 7, and was 0.54 eV off on average (8% of the insulator's calculated gap), mostly too low. That missed our marks, but beat predicting no change between like cases. Against 36 measured valence offsets at insulators, HSE06 was 0.73 eV off on average (36% of their size), mostly too low. That missed our marks, but beat predicting no change between like cases. HSE06's isotropic hyperfine couplings were a median of 22% from 9 measured ones. That missed our marks, but beat predicting no change between like cases."], "members": [{"member": "0.2 Å into the amorphous InGaZnO₄ from interface 1, amorphous InGaZnO₄ under amorphous Al₂O₃ (at Al149, which was bonded to five O)", "note": "In charge 0 the atoms ended in different forms in HSE06 and r²SCAN, so part of their difference is one of structure. In HSE06's charge +2 the stack's own anions have bonded to each other (O117–O130), which takes two holes. A level that makes such a bond may be the stack's own, and the search reaches it beside only some defects.", "HSE06": 4.85, "HISS": 4.97, "r²SCAN": 4.61}, {"member": "0.8 Å into the amorphous Al₂O₃ from interface 1, amorphous InGaZnO₄ under amorphous Al₂O₃ (at Al169, which was bonded to four O)", "note": "In HSE06's charge 0 the atoms that have moved or rebonded reach nearly or right across the cell, so that form may need its own periodic images. A cell of twice the area gave no check of it.", "HSE06": 4.79, "HISS": 4.97, "r²SCAN": 4.74}, {"member": "1.4 Å into the amorphous Al₂O₃ from interface 1, amorphous InGaZnO₄ under amorphous Al₂O₃ (at Al182, which was bonded to four O)", "note": "In charge 0 the atoms ended in different forms in HSE06 and r²SCAN, so part of their difference is one of structure.", "HSE06": 3.98, "HISS": 4.14, "r²SCAN": 3.74}, {"member": "5.1 Å into the amorphous Al₂O₃ from interface 1, amorphous InGaZnO₄ under amorphous Al₂O₃ (at Al189, which was bonded to five O)", "HSE06": 4.92, "HISS": 5.03, "r²SCAN": 4.75}], "agreement": {"margin": 0.05, "all methods": {"on_each_member's_sign": {"agree": 4, "disagree": 0}, "on_each_pair's_order": {"agree": 4, "disagree": 1, "too_close_to_tell": 1}}, "HISS against HSE06": {"on_each_member's_sign": {"agree": 4, "disagree": 0}, "on_each_pair's_order": {"agree": 5, "disagree": 0, "too_close_to_tell": 1}, "mean_difference": 0.142, "mean_absolute_difference_as_percent_of_the_mean_size": 3.1, "mean_absolute_difference_in_changes_between_members_as_percent_of_their_mean_size": 8.7}, "r²SCAN against HSE06": {"on_each_member's_sign": {"agree": 4, "disagree": 0}, "on_each_pair's_order": {"agree": 4, "disagree": 1, "too_close_to_tell": 1}, "mean_difference": -0.175, "mean_absolute_difference_as_percent_of_the_mean_size": 3.8, "mean_absolute_difference_in_changes_between_members_as_percent_of_their_mean_size": 22.2}}}]}